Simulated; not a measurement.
{"formula": "AlP", "crystal": "AlP", "space_group": "F-43m", "property": "how much a point defect lowers the lattice thermal conductivity", "of": {"defect": "Mg between the atoms", "charge": 2, "unpaired_electrons": 0, "masses_amu": {"Mg": 24.3}, "1e20_per_cm3_as_percent_of_the_atoms": 0.2}, "series": ["Defects between the atoms in AlP, at a charge of +2, as scatterers of heat", "Mg between the atoms in AlP, at each charge, as a scatterer of heat", "Mg between the atoms in different crystals, at a charge of +2, as a scatterer of heat"], "method": {"programs": "VASP 6.6.1 for the forces, phono3py 4.13 for three-phonon scattering and the Boltzmann equation, FourPhonon 1.3 for four-phonon scattering, and our own scripts for the sum over the three lowest branches, isotope scattering (by Tamura's formula), relaxations, force constants and T-matrix", "steps": ["The defect's spin and starting structure were taken from a separate search of ours in VASP, among several structures. By that search's energies in r²SCAN, set against HSE06's band edges, this is its stable charge for Fermi levels from 0 to 2.08 eV above the valence-band top, in a gap of 2.28 eV.", "It was relaxed in r²SCAN in supercells of 64 and 216 sites, and from r²SCAN's structure in HSE06 and in PBEsol in 64, each at that method's own lattice constants, in a uniform background charge. Since one k-point can distort a defect in the small supercell, r²SCAN relaxed it there with 4 symmetric ones, and the force that one alone then leaves was taken out of the other two methods' relaxations. Its distances and stretching constants are given for the large supercell in r²SCAN, and for the small one in the other two.", "In each of those, force constants were calculated for the guest and its first neighbours, and for any far-moved or spin-bearing atoms and their neighbours, by moves of ±0.02 Å, with symmetry used for equivalent atoms. HSE06 and PBEsol take the change from the small supercell to the large one from r²SCAN. Further out, to about 11 Å, the change in the force constants comes from the defect's strain and the pure crystal's third-order constants.", "Each phonon's rate of scattering is the T-matrix's, which holds to all orders for one defect in an endless crystal (after Mingo and others, 2010). It's averaged over the defect's orientations, multiplied by the concentration, and added to the phonon's other rates. A rate that is given for a frequency is a weighted mean over the phonons within about 12% of it, each scaled to it as the fourth power (or within about 20% and as the square, for the pure crystal's). So near a sharp resonance it can be far from the rate at that very frequency. Mass and bonds interfere, so their separate parts don't add up to the whole. A resonance here is a frequency at which one scattering channel's phase shift rises through an odd multiple of π/2, where that channel scatters as strongly as it can. It may be sharp or very broad, and is counted only if the shift goes on by at least 0.1π before it falls back. The shifts are found with the crystal's spectrum smoothed over about 0.2% of its highest frequency, so a resonance that needs a sharper feature of that spectrum, such as a flat band's edge, isn't counted. In 200 tests on coarser grids of frequencies and wavevectors, 96% gave the same result within 3%. In the others the lowest resonance moved by up to 60%, or was found on only one grid.", "The pure crystal was relaxed in each method, at 0 K and with no thermal expansion. HSE06's was relaxed in r²SCAN with the hybrid's change in the forces and stress added, as found in a supercell of 64 atoms.", "Its harmonic force constants come from moving each atom by ±0.02 Å, in r²SCAN in a supercell of 216 atoms. HSE06's and PBEsol's are those, plus the method's own difference from r²SCAN in 64 atoms. Each supercell has one k-point, away from Γ, and a cutoff of 420 eV. The dipoles' long-range part has VASP's Born charges in PBEsol, and the electronic permittivity in r²SCAN from our DFT code. It's multiplied by 1.00 in HSE06 and 0.90 in PBEsol, as fitted to their distant force constants.", "Its third- and fourth-order constants were fitted to the forces in small, randomly shaken supercells, in r²SCAN and in PBEsol. HSE06 has no fit of its own. It takes r²SCAN's, with the third order multiplied by 1.00, the ratio of the two methods' cubic forces in one shaken supercell.", "The conductivity is the lattice's alone, with three-phonon, four-phonon and natural isotope scattering, and is a mean over directions unless one is named. Relaxation times were summed over a mesh of 29,791 wavevectors, except in the three lowest branches, which our own script summed over 6,000 distinct ones that crowd towards Γ. There the three- and four-phonon rates are interpolated, with the three-phonon ones near Γ calculated on meshes two and four times as fine. For longer waves than were calculated, both are taken to fall as the square of the frequency. What the full solution of the Boltzmann equation adds to the relaxation times' result was taken from a mesh of 9,261 wavevectors, and the tunnelling between branches was added."], "known_error": "This method missed our pass mark against measurements at 300 K. For 11 impurities that give few free carriers, r²SCAN's added thermal resistivity is typically off by a factor of 1.6, either way, where the mark was 1.5. The worst three are off by 2.5 to 3, and the conductivity itself typically by 22%. Of 21 pairs of their samples that differ clearly, 15 are in the right order. A twelfth impurity gave no result. No interstitial is in that check. It's much worse for dopants that give free carriers. For five in Si, 3C-SiC and GaN, the measured added resistivity is typically four times r²SCAN's, and can be far more, probably because the carriers' own scattering is left out. So these values aren't those of a crystal with that many free carriers. The change in the force constants is cut off beyond the nearest atoms, in every method alike. Against r²SCAN's own forces for a frozen sound wave, on ten dopants, that put the bonds' part of the scattering off by about 10% in the middle of the acoustic band, and by a typical factor of 1.5 (2.7 at worst) at the lowest frequencies tested, either way. Against published calculations of 12 defects, r²SCAN's added resistivity is within 40% for nine. For three shallow dopants it's about two to four times smaller than theirs, which we haven't explained."}, "results": {"r²SCAN": {"mean_conductivity_at_300_K_without_free_carriers_W_per_m_K": {"pure": 107, "1e17 per cm³": 107, "1e18 per cm³": 106, "1e19 per cm³": 97.4, "1e20 per cm³": 64.7, "1e21 per cm³": 29.9}, "defects_per_cm3_that_lower_it_by": {"a tenth": 1.1e+19, "half": 1.9e+20}, "with_1e20_defects_per_cm3": {"fall_at_300_K_percent": 40, "added_thermal_resistivity_at_300_K_m_K_per_kW": 6.1, "conductivity_at_300_K_with_part_of_the_scattering_W_per_m_K": {"the change of the bonds alone, as if the guest had no mass": 68.8}, "other_conductivities_W_per_m_K": {"at 200 K": {"pure": 195, "with_defects": 100}, "at 400 K": {"pure": 73.8, "with_defects": 49.1}, "at 600 K": {"pure": 44.3, "with_defects": 33.3}, "with boundaries that limit free paths to 20 nm, at 300 K": {"pure": 14.5, "with_defects": 10.5}, "with boundaries that limit free paths to 100 nm, at 300 K": {"pure": 37.5, "with_defects": 21.9}, "with boundaries that limit free paths to 1000 nm, at 300 K": {"pure": 76.3, "with_defects": 41.7}}, "below_which_half_of_the_heat_is_carried_by_relaxation_times_at_300_K": {"frequency_THz": {"pure": 3.4}, "free_path_nm": {"pure": 190}}, "mean_scattering_rates_of_phonons_at_300_K_per_ns": {"1 THz": {"by_the_defects": 0.066, "by_their_bonds_alone": 0.037, "in_the_pure_crystal": 2.7}, "1.5 THz": {"by_the_defects": 0.4, "by_their_bonds_alone": 0.24, "in_the_pure_crystal": 5.5}, "2 THz": {"by_the_defects": 1.6, "by_their_bonds_alone": 0.93, "in_the_pure_crystal": 6.9}, "3 THz": {"by_the_defects": 13, "by_their_bonds_alone": 8.5, "in_the_pure_crystal": 25}, "4 THz": {"by_the_defects": 65, "by_their_bonds_alone": 58, "in_the_pure_crystal": 40}, "6 THz": {"by_the_defects": 150, "by_their_bonds_alone": 140, "in_the_pure_crystal": 56}}}, "lowest_resonance": {"frequency_THz": 6.4}, "the_guest's_neighbours": [{"to": "4 P", "distance_Å": 2.42, "stretching_constant_eV_per_Å2": 5.4}, {"to": "6 Al", "distance_Å": 2.88, "stretching_constant_eV_per_Å2": 2.3}], "principal_stiffnesses_against_moving_that_atom_alone_eV_per_Å2": {"Mg": [10.0, 10.0, 10.0]}}, "HSE06": {"mean_conductivity_at_300_K_without_free_carriers_W_per_m_K": {"pure": 107, "1e17 per cm³": 107, "1e18 per cm³": 106, "1e19 per cm³": 97.2, "1e20 per cm³": 64.9, "1e21 per cm³": 30.1}, "defects_per_cm3_that_lower_it_by": {"a tenth": 1.1e+19, "half": 1.9e+20}, "with_1e20_defects_per_cm3": {"fall_at_300_K_percent": 39, "added_thermal_resistivity_at_300_K_m_K_per_kW": 6.0, "conductivity_at_300_K_with_part_of_the_scattering_W_per_m_K": {"the change of the bonds alone, as if the guest had no mass": 69.3}, "other_conductivities_W_per_m_K": {"at 200 K": {"pure": 194, "with_defects": 100}, "at 400 K": {"pure": 73.2, "with_defects": 49.1}, "at 600 K": {"pure": 44.3, "with_defects": 33.5}, "with boundaries that limit free paths to 20 nm, at 300 K": {"pure": 14.3, "with_defects": 10.3}, "with boundaries that limit free paths to 100 nm, at 300 K": {"pure": 36.7, "with_defects": 21.4}, "with boundaries that limit free paths to 1000 nm, at 300 K": {"pure": 75.0, "with_defects": 41.3}}, "below_which_half_of_the_heat_is_carried_by_relaxation_times_at_300_K": {"frequency_THz": {"pure": 3.2}, "free_path_nm": {"pure": 220}}, "mean_scattering_rates_of_phonons_at_300_K_per_ns": {"1 THz": {"by_the_defects": 0.063, "by_their_bonds_alone": 0.034, "in_the_pure_crystal": 2.7}, "1.5 THz": {"by_the_defects": 0.39, "by_their_bonds_alone": 0.22, "in_the_pure_crystal": 5.5}, "2 THz": {"by_the_defects": 1.5, "by_their_bonds_alone": 0.9, "in_the_pure_crystal": 6.8}, "3 THz": {"by_the_defects": 14, "by_their_bonds_alone": 9.3, "in_the_pure_crystal": 24}, "4 THz": {"by_the_defects": 69, "by_their_bonds_alone": 62, "in_the_pure_crystal": 42}, "6 THz": {"by_the_defects": 150, "by_their_bonds_alone": 150, "in_the_pure_crystal": 55}}}, "lowest_resonance": {"frequency_THz": 6.4}, "the_guest's_neighbours": [{"to": "4 P", "distance_Å": 2.42, "stretching_constant_eV_per_Å2": 5.4}, {"to": "6 Al", "distance_Å": 2.87, "stretching_constant_eV_per_Å2": 2.4}], "principal_stiffnesses_against_moving_that_atom_alone_eV_per_Å2": {"Mg": [9.9, 9.9, 9.9]}}, "PBEsol": {"mean_conductivity_at_300_K_without_free_carriers_W_per_m_K": {"pure": 84.3, "1e17 per cm³": 84.2, "1e18 per cm³": 83.6, "1e19 per cm³": 78.6, "1e20 per cm³": 55.8, "1e21 per cm³": 26.7}, "defects_per_cm3_that_lower_it_by": {"a tenth": 1.6e+19, "half": 2.6e+20}, "with_1e20_defects_per_cm3": {"fall_at_300_K_percent": 34, "added_thermal_resistivity_at_300_K_m_K_per_kW": 6.1, "conductivity_at_300_K_with_part_of_the_scattering_W_per_m_K": {"the change of the bonds alone, as if the guest had no mass": 59.6}, "other_conductivities_W_per_m_K": {"at 200 K": {"pure": 153, "with_defects": 86.7}, "at 400 K": {"pure": 57.6, "with_defects": 41.7}, "at 600 K": {"pure": 34.6, "with_defects": 27.8}, "with boundaries that limit free paths to 20 nm, at 300 K": {"pure": 12.0, "with_defects": 8.84}, "with boundaries that limit free paths to 100 nm, at 300 K": {"pure": 28.6, "with_defects": 17.9}, "with boundaries that limit free paths to 1000 nm, at 300 K": {"pure": 57.2, "with_defects": 34.8}}, "below_which_half_of_the_heat_is_carried_by_relaxation_times_at_300_K": {"frequency_THz": {"pure": 2.6}, "free_path_nm": {"pure": 310}}, "mean_scattering_rates_of_phonons_at_300_K_per_ns": {"1 THz": {"by_the_defects": 0.09, "by_their_bonds_alone": 0.054, "in_the_pure_crystal": 3.0}, "1.5 THz": {"by_the_defects": 0.58, "by_their_bonds_alone": 0.35, "in_the_pure_crystal": 6.0}, "2 THz": {"by_the_defects": 2.4, "by_their_bonds_alone": 1.5, "in_the_pure_crystal": 7.8}, "3 THz": {"by_the_defects": 30, "by_their_bonds_alone": 23, "in_the_pure_crystal": 37}, "4 THz": {"by_the_defects": 93, "by_their_bonds_alone": 90, "in_the_pure_crystal": 71}, "6 THz": {"by_the_defects": 180, "by_their_bonds_alone": 170, "in_the_pure_crystal": 87}}}, "lowest_resonance": {"frequency_THz": 5.9}, "the_guest's_neighbours": [{"to": "4 P", "distance_Å": 2.42, "stretching_constant_eV_per_Å2": 5.2}, {"to": "6 Al", "distance_Å": 2.87, "stretching_constant_eV_per_Å2": 2.3}], "principal_stiffnesses_against_moving_that_atom_alone_eV_per_Å2": {"Mg": [9.5, 9.5, 9.5]}}}, "agreement": "At 300 K, 1e20 of these defects per cm³ lower the mean conductivity by 40% in r²SCAN, 39% in HSE06 and 34% in PBEsol. So the methods agree closely on the added resistivity, whose largest value is 1.01 times the smallest. The lowest resonance is at 6.4 THz in r²SCAN, 6.4 THz in HSE06 and 5.9 THz in PBEsol.", "structure": {"host": {"cell_in_Å": {"r²SCAN": {"a": 5.473}, "HSE06": {"a": 5.47}, "PBEsol": {"a": 5.471}}, "sites_in_r²SCAN": [["Al", "4a", 0.0, 0.0, 0.0], ["P", "4c", 0.25, 0.25, 0.25]], "starting_structure": "a measured one from the Crystallography Open Database"}, "the_guest's_place_in_r²SCAN_as_fractions_of_the_cell": [0.0, 0.0, 0.5], "nearby_atoms_in_r²SCAN_in_Å_from_the_guest_with_x_along_a_and_y_in_the_plane_of_a_and_b": [["Mg", 0.0, 0.0, 0.0], ["P", -1.4, 1.4, 1.4], ["P", 1.4, -1.4, 1.4], ["P", -1.4, -1.4, -1.4], ["P", 1.4, 1.4, -1.4], ["Al", 0.0, 0.0, 2.88], ["Al", -2.88, 0.0, 0.0], ["Al", 0.0, 2.88, 0.0], ["Al", 0.0, -2.88, 0.0], ["Al", 2.88, 0.0, 0.0], ["Al", 0.0, 0.0, -2.88]]}, "notes": {"on all the methods": ["These values are for this defect alone, spread at random, with no clusters or precipitates. The higher concentrations may be far more than the crystal can dissolve.", "A charged defect comes with free carriers or with other defects that balance its charge, and their own scattering is left out, as is any heat that carriers conduct. For a shallow dopant, the free carriers can scatter more than the dopant does.", "The charge's pull on the ions is included only within the supercell. In 16 tests in r²SCAN, carrying it on to 11 Å by Coulomb's law typically raised the added resistivity by about 10% (from −4 to +21%), so it's probably a little low here, unless other charges screen that pull. The rates at the lowest frequencies typically rose by half, and at most nearly threefold, while some others fell. In 56 more tests it moved the lowest resonance by over 10% in about a tenth, and at most by a factor of two.", "Spin–orbit coupling is left out.", "In r²SCAN, the added resistivity at 1e20 per cm³ changes by 0.13% without the finest mesh of wavevectors, by relaxation times.", "The pure crystal's own force constants and scattering rates were calculated once beforehand, in 86 core-hours, which the runs below leave out.", "VASP prints its BRMIX warning once in a charged cell's first, rough run, since that starts from neutral atoms' density. That one is harmless."]}, "run_times": ["r²SCAN relaxation in VASP, 2 runs (65 to 217 atoms): 258 to 995 s each on 32 vCPUs (AMD EPYC, Intel Xeon).", "r²SCAN relaxation in VASP (65 atoms): 47 s on 16 vCPUs (Intel Xeon).", "r²SCAN force constants in VASP (65 atoms): 447 s on 16 vCPUs (Intel Xeon).", "the change in the force constants, and the supercell's stability, 4 runs: 2 s each on 4 vCPUs (AMD EPYC).", "r²SCAN force constants in VASP, 3 runs (217 atoms): 887 to 2,070 s each on 32 vCPUs (AMD EPYC, Intel Xeon).", "the T-matrix, and the Boltzmann equation in phono3py, 3 runs: 279 to 305 s each on 16 vCPUs (AMD EPYC, Intel Xeon).", "the scattering's phase shifts, for any resonances, 3 runs: 59 to 104 s each on 16 vCPUs (AMD EPYC, Intel Xeon).", "HSE06 relaxation in VASP (65 atoms): 248 s on 16 vCPUs (Intel Xeon).", "HSE06 force constants in VASP (65 atoms): 1,452 s on 16 vCPUs (AMD EPYC).", "PBEsol relaxation in VASP (65 atoms): 58 s on 16 vCPUs (AMD EPYC).", "PBEsol force constants in VASP (65 atoms): 226 s on 16 vCPUs (AMD EPYC)."]}